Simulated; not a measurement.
{"formula": "GeAs2Te4", "space_group": "R-3m", "property": "surface energy and band edges", "of": {"face": "(1 0 -1 10)", "termination": "Te, with As at 0.15 Å beneath it as cut"}, "method": {"name": "r²SCAN+rVV10 on a slab, with HSE06 for the band edges that are marked so", "program": "dft", "known_error": "In our tests on ten faces, ionisation energies were on average 0.4 eV off in HSE06 and 0.8 in r²SCAN, and up to 1.1 and 1.7 too low (MgO), and seven faces' affinities 0.3 and 0.4 eV off on average, and up to 0.9 and 1.2; the surface energy is untested."}, "notes": ["Layers, chains or molecules can stay where the learned potential left them, with forces under the limit, so the outer atoms' moves are unsure.", "The cut breaks 5.5 As–Te (2.83 to 3.00 Å) and 2.8 Ge–Te (2.93 Å) bonds per nm², for the two new faces together.", "The slab is bare and stoichiometric. A learned potential (PET-OMat) chose its cut and starting positions, from which r²SCAN+rVV10 relaxed it, with its middle held. A reconstruction may have been missed.", "The remaining notes are on the crystal's structure and ground state.", "The ground state's two gaps alone don't show whether spin–orbit coupling has inverted the bands.", "With spin–orbit coupling a gap in r²SCAN+rVV10 is usually too narrow, unless the bands are inverted, so it needn't be nearer the real one than the gap without."], "caution": "Some of these results are doubtful; see the notes after them.", "values": {"surface_energy_J_per_m2": 0.32, "ionisation_energy_eV": 4.55, "electron_affinity_eV": 4.29, "ionisation_energy_hse06_eV": 4.61, "electron_affinity_hse06_eV": 4.16, "gap_at_face_eV": 0.25, "tensile_surface_stress_averaged_over_directions_N_per_m": 0.0, "outer_atoms_move_out_from_slab_middle_A": {"Te": -0.07}}, "structure": {"cell": {"a": 4.094, "c": 39.771}, "sites": [["Ge", "3a", 0, 0, 0], ["As", "6c", 0, 0, 0.4237], ["Te", "6c", 0, 0, 0.1295], ["Te", "6c", 0, 0, 0.2896]], "relaxed_in": "r²SCAN+rVV10", "starting_structure": "a calculated one from the Materials Project", "slab": {"atoms": 42, "thickness_A": 15.9, "surface_cell": {"a": 4.09, "b": 17.76, "gamma": 90.0}}}, "ground_state": {"method": "r²SCAN+rVV10", "program": "dft", "energy_above_hull_meV_per_atom": 22, "magnetic_order": "none"}, "notes_on_the_results": {"notes": ["The values leave out spin–orbit coupling, which takes the crystal's gap from 0.25 to 0.10 eV, and can move both band edges. If it inverts the bands, the real face may have states that cross the gap.", "The remaining notes are on the crystal's structure and ground state.", "In r²SCAN+rVV10, a gap as narrow as this crystal's is often half the real one, or less."]}, "run_times": {"this_property": ["The learned potential PET-OMat, first guess at the structure, which DFT may not use (7 atoms): 11 s on 4 vCPUs (Intel Xeon).", "The learned potential PET-OMat, screening and relaxations of candidate slabs, 2 runs (at most 128 atoms): 38 s (1 face) and 3.5 min (15 faces) on 16 vCPUs (AMD EPYC).", "r²SCAN+rVV10 relaxation in a fixed cell (7 atoms, 36 k-points, cell with vacuum, 3 steps): 21 s on 4 vCPUs (AMD EPYC).", "r²SCAN+rVV10 relaxation in a fixed cell, 3 runs (cell with vacuum): from 34 s (14 atoms, 36 k-points, 4 steps) to 12 min (42 atoms, 12 k-points, 6 steps) on 16 vCPUs, summing to 16 min.", "r²SCAN+rVV10 single point, 5 runs: from 7 s (7 atoms, 16 k-points, cell with vacuum) to 1.7 min (28 atoms, 4 k-points, cell with vacuum) on 4 vCPUs (AMD EPYC), summing to 2.5 min.", "r²SCAN+rVV10 single point, 3 runs: from 11 s (7 atoms, 182 k-points) to 84 s (28 atoms, 14 k-points, cell with vacuum) on 16 vCPUs, summing to 2.9 min.", "r²SCAN+rVV10 single point with band energies, 2 runs (cell with vacuum): 16 s (14 atoms, 49 k-points, bands at 16 k-points) and 3.6 min (42 atoms, 14 k-points, bands at 21 k-points) on 16 vCPUs (AMD EPYC).", "r²SCAN+rVV10 single point with band energies, 2 runs (7 atoms, bands at 1 k-point): 7 s (98 k-points) and 8 s (100 k-points) on 4 vCPUs (AMD EPYC).", "HSE06 single point with band energies, 3 runs (7 atoms, 100 k-points): from 1.9 min (bands at 9 k-points) to 3.7 min (bands at 12 k-points) on 16 vCPUs, summing to 8.2 min.", "HSE06 single point, 2 runs (cell with vacuum): 10 s (7 atoms, 16 k-points) and 6.9 min (28 atoms, 4 k-points) on 16 vCPUs (AMD EPYC).", "Together these used 11 vCPU-hours.", "These runs were for 2 cuts of its faces together."]}}